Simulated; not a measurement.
{"property": "migration barrier, by several methods", "host": "ZrSiO4", "host_structure": "zircon-type", "defect": "interstitial Ni", "charge": 2, "unpaired_electrons": 2, "definition": "The highest point of the lowest path that was found on which the guest can travel without end in at least one direction, counted from the defect's lowest form (a form is a relaxed local minimum), at a fixed charge and spin. As for diffusion in equilibrium, the path needn't pass through that form, though a guest that starts there has to get out of it first. The guest may take a host atom's site while that atom stays beside it (within 3.3 Å for the lowest form, unless the path has a lower one, and about 4.7 Å on the way, or 0.3 Å more in the larger cell). It leaves out the energy to form the defect, and any trapping at others. That path is r²SCAN's, for travel along [0 0 1]. A rough first look in r²SCAN tried the charges +2, +1 and 0. This one was taken as the lowest of those over part of the gap. It needn't be the stable one at a given Fermi level.", "in_every_method": "The structures are r²SCAN's, in fixed supercells on the host's r²SCAN lattice, and the other methods' values are at those. A method shares the doubts of those that it builds on. There is no zero-point, thermal or spin–orbit term, and the two functionals have no added dispersion term. The number of unpaired electrons is held. A charged cell has a uniform background, and no correction, which would nearly cancel in a barrier.", "check_against_measurements": "The only measured barriers of interstitials in oxides were of H, Li and He in TiO₂, SnO₂ and In₂O₃. The methods agreed far better with each other than with those. The search can miss a lower form or path, which no later method would mend, and a measured barrier can include trapping or be along a harder direction.", "methods": [{"method": "r²SCAN", "program": "dft", "how": "Plane-wave PAW DFT, on the host's r²SCAN lattice, with the supercell fixed and all atoms free. Forms were relaxed from many starts and joined by climbing-image elastic bands, in r²SCAN at 420 eV, in 96 sites with one mean-value k-point. The search then went on from its low forms and hops in 324 sites with the Γ point. In all it took 77 relaxations and 39 bands in r²SCAN. r²SCAN's barrier is from single points on the deciding structures, at 520 eV with one mean-value k-point. Those runs were made earlier, and aren't among the times below.", "known_error": "It missed 5 measured barriers in oxides by 0.42 eV on average (at worst 1.16 too low).", "barrier_eV": 0.79}, {"method": "HSE06", "program": "dft", "how": "r²SCAN's value, plus the change from r²SCAN to HSE06 in self-consistent single points, in 96 sites at 520 eV with one mean-value k-point.", "known_error": "It missed 5 measured barriers in oxides by 0.44 eV on average (at worst 1.17 too low).", "barrier_eV": 0.75}, {"method": "RPA+ on r²SCAN's orbitals", "program": "dft", "how": "r²SCAN's value, plus the change from r²SCAN to exact exchange with random-phase correlation and a local short-range correction, evaluated once on r²SCAN's orbitals. That is for the whole cell of 96 sites at 500 eV, without the cores' correlation, at the one k-point (½, ½, 0).", "known_error": "It missed 5 measured barriers in oxides by 0.47 eV on average (at worst 1.16 too low). Another k-point moved its change by up to 0.24 eV in a test with a small gap, and by 0.03 or less in four others.", "barrier_eV": 0.75, "each_run_with_its_scf": ["30.6 minutes on 32 vCPUs, with 28 GiB", "32.5 minutes on 32 vCPUs, with 28 GiB"]}, {"method": "RPA+ on HSE06's orbitals", "program": "dft", "how": "HSE06's value, plus the change from HSE06 to exact exchange with random-phase correlation and a local short-range correction, evaluated once on HSE06's orbitals. That is for the whole cell of 96 sites at 500 eV, without the cores' correlation, at the one k-point (½, ½, 0).", "known_error": "It missed 5 measured barriers in oxides by 0.47 eV on average (at worst 1.16 too low). Other k-points moved its change by up to 0.05 eV in five hops in Si and Ge.", "barrier_eV": 0.76, "each_run_with_its_scf": ["41.1 minutes on 32 vCPUs, with 42 GiB", "40.1 minutes on 32 vCPUs, with 42 GiB"]}, {"method": "CCSD(T) embedded in RPA+", "program": "dft", "how": "The value in RPA+ on HSE06's orbitals, plus the change when coupled cluster with singles, doubles and perturbative triples replaces it for 64 electrons on and around 1 Ni and 6 O, in the same cell and at the same k-point. It keeps about 8 to 11 virtual natural orbitals for each occupied one, with an MP2 correction for more. The rest of the crystal stays in RPA+.", "known_error": "It missed 5 measured barriers in oxides by 0.46 eV on average (at worst 1.13 too low). A larger region or more virtual orbitals moved it by up to 0.03 eV in five simple closed-shell hops.", "barrier_eV": 0.77, "each_run_with_its_scf_and_rpa": ["98.0 minutes on 60 vCPUs, with 93 GiB", "205.3 minutes on 60 vCPUs, with 82 GiB"]}], "warnings_in_those_runs": {"correlation_precision": "With these settings, the correlated method runs partly below double precision."}, "structures": {"about": "r²SCAN's places in the smaller cell, in Å, of the atoms near the change, at the minimum and then at the saddle, where like atoms are paired by nearness. The saddle needn't lie beside the minimum, so the arrows needn't show a single hop, and an atom's periodic image may be nearer to the guest than the place that is shown. A star marks CCSD(T)'s region.", "unit_cell_ang": [[6.624, 0.0, 0.0], [0.0, 6.624, 0.0], [0.0, 0.0, 5.988]], "supercell_ang": [[-6.624, 6.624, 5.988], [6.624, -6.624, 5.988], [6.624, 6.624, -5.988]], "atoms": ["Ni* 0.00 0.00 0.00 → 0.12 -0.01 0.75", "O* -0.30 1.89 0.30 → -0.35 1.77 0.29", "O* 1.64 -0.42 1.15 → 1.91 -0.48 1.21", "O* -0.30 -1.89 -0.30 → -0.31 -1.65 -0.24", "O* -1.39 -0.39 1.57 → -1.52 -0.44 1.73", "O* 1.65 0.42 -1.15 → 1.70 0.45 -1.08", "O* -1.39 0.39 -1.57 → -1.54 0.43 -1.78", "O 0.58 1.69 2.65 → 0.58 1.56 2.57", "Si -1.59 -1.79 0.75 → -1.64 -1.77 0.75", "Si -1.60 1.79 -0.75 → -1.60 1.71 -0.78", "Zr 1.90 1.79 0.80 → 1.97 1.84 0.75", "Zr 1.90 -1.79 -0.80 → 1.89 -1.74 -0.79", "Si 1.76 -1.65 2.24 → 1.84 -1.74 2.28", "Zr -1.54 1.72 2.27 → -1.60 1.76 2.29", "O 0.54 -1.68 3.31 → 0.57 -1.67 3.28", "O 0.58 -1.69 -2.65 → 0.58 -1.65 -2.64", "Zr -1.54 -1.72 -2.27 → -1.54 -1.65 -2.28", "O -2.76 1.76 0.35 → -2.77 1.69 0.34", "O -2.76 -1.76 -0.35 → -2.77 -1.73 -0.37", "Si 1.76 1.65 -2.24 → 1.76 1.64 -2.22"]}, "run_times": ["r²SCAN single point, in the DFT code, 2 runs (97 atoms): 17 to 18 s each on 16 vCPUs (AMD EPYC).", "HSE06 single point, in the DFT code, 2 runs (97 atoms): 106 to 158 s each on 16 vCPUs (AMD EPYC).", "RPA+ single point on r²SCAN's orbitals, in the DFT code, 2 runs (97 atoms): 1,838 to 1,952 s each on 32 vCPUs (AMD EPYC).", "RPA+ single point on HSE06's orbitals, in the DFT code, 2 runs (97 atoms): 2,405 to 2,466 s each on 32 vCPUs (AMD EPYC).", "CCSD(T) within RPA+ single point on HSE06's orbitals, in the DFT code, 2 runs (97 atoms): 5,879 to 12,321 s each on 60 vCPUs (Intel Xeon)."]}